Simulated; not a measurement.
{"formula": "Hf5FeSb2", "space_group": "I4/mcm", "property": "orbital make-up of the electronic states", "method": {"name": "r²SCAN, with Löwdin's projections of the states", "program": "our DFT code", "known_error": "In our tests on 61 crystals, our DFT code and VASP agreed within 0.05 eV on a centre and 1 point on a share nine times in ten, but another choice of orbitals often changes a share by 10 to 60% of itself, and typically moves a centre by 0.1 eV, or by 0.3 for an early metal's d and 0.7 for a metal's p."}, "notes": ["Our DFT code projects the states on free atoms' orbitals, made orthogonal by Löwdin's method, and our own script averages over energy, so counts and shares are approximate.", "A shell's centre is the mean energy of the middle 80% of its filled states, over all its element's atoms, and its marks are the means around their 10% and 90% points. Its count includes its share of the bonds, so a formally empty shell has one too.", "Energies are from the Fermi level, and states are counted down to −12 eV, or −17 for Hf 5d, Sb 5s and Sb 5p. A shell may have gaps between its marks, so its centre is a mean and needn't be a level. Weight in a distant band can pull a mark far out, and the centre too.", "Densities of states are of both spins, and are converged to about 5%, except beside narrow peaks and in dips. Those at the Fermi level are averaged over about 0.1 eV, so beside a steep edge they take in its tail.", "The rest of the states lies in shells that aren't named, such as most elements' outer s, or in no orbital, as between the atoms. Most metals' empty p shells aren't projected on, so their neighbours' counts and shares take in part of that weight.", "These states are calculated without spin–orbit coupling, which would split Hf 5d and Sb 5p.", "The remaining notes are on the crystal's structure and ground state.", "r²SCAN puts the magnetic metals Cr, Fe and Co too low in energy beside many of their compounds, so one that has been made can seem unstable, most of all where that element is among its competing phases.", "r²SCAN can give a metal moments that are too large, or that the real one lacks, and can choose the wrong order."], "values": {"filled_shells": {"Hf 5d": {"electrons_per_atom": 3.2, "centre_eV": -1.95, "lower_mark_eV": -5.5, "upper_mark_eV": -0.3}, "Fe 3d": {"electrons_per_atom": 6.6, "centre_eV": -2.62, "lower_mark_eV": -3.8, "upper_mark_eV": -0.8}, "Sb 5s": {"electrons_per_atom": 1.4, "centre_eV": -10.57, "lower_mark_eV": -11.4, "upper_mark_eV": -7.7}, "Sb 5p": {"electrons_per_atom": 3.6, "centre_eV": -3.95, "lower_mark_eV": -5.8, "upper_mark_eV": -1.9}}, "states_at_the_fermi_level_per_eV_per_atom": 0.74, "mean_states_per_eV_per_atom_in_ranges_from_the_fermi_level": {"−1.5 to 0 eV": 0.91, "−0.3 to 0 eV": 0.93, "0 to 0.3 eV": 0.65, "0 to 1.5 eV": 0.71}, "shares_at_the_fermi_level_percent": {"Hf 5d": 73, "Fe 3d": 13, "Sb 5p": 3, "the rest": 10}, "states_at_the_fermi_level_per_eV_per_atom_of_its_element": {"Hf 5d": 0.87, "Fe 3d": 0.79, "Sb 5s": 0.013, "Sb 5p": 0.089}}, "structure": {"cell": {"a": 10.916, "c": 5.505}, "sites": [["Hf", "4b", 0, 0.5, 0.25], ["Hf", "16k", 0.073, 0.2063, 0], ["Fe", "4a", 0, 0, 0.25], ["Sb", "8h", 0.164, 0.664, 0]], "relaxed_in": "r²SCAN", "starting_structure": "a calculated one from the Materials Project"}, "ground_state": {"method": "r²SCAN", "program": "our DFT code", "energy_above_hull_meV_per_atom": 18, "magnetic_order": "ferromagnetic"}, "notes_on_the_results": {"notes": ["Within 1.5 eV of the Fermi level the density of states, per eV and atom and averaged over about 0.1 eV, is highest (1.04) at −0.85 eV. It stays above half of that from −1.98 to +0.42 eV, which reaches beyond those 1.5 eV. Within 1.5 eV of the Fermi level it is lowest (0.47) at +0.55 eV."]}, "run_times": {"this_property": ["Our DFT code, r²SCAN single point with density of states (16 atoms, 7×7×7 k-mesh, 14×14×14 k-mesh for the density of states, spin-polarised): 4.8 min on 16 vCPUs (Intel Xeon)."]}}